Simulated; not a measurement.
{"formula": "Sc6Se2S", "space_group": "P2_1/c", "property": "Bader charges", "method": {"name": "r²SCAN, with Bader's analysis of the density", "program": "our DFT code", "known_error": "In our tests on over 100 crystals, our DFT code's and VASP's mean charges of an element differed by 0.01 e in the median, and by about 0.3 e at most, in perchlorates, where our DFT code's match a calculation with all the electrons."}, "notes": ["A Bader charge is not an oxidation state: in a salt it's usually smaller, and in an alloy it also counts how the atoms share the space.", "Our own script averages the atoms' charges, and gives any maximum of the density on a bond between two like atoms of a non-metal or metalloid to those atoms.", "Electrons between the atoms, as in an electride, count as an atom's unless the density has a maximum there."], "caution": "Some of these results are doubtful; see the notes after them.", "values": {"mean_charges_e": {"Sc": null, "Se": -1.78, "S": -1.74}, "mean_basin_volumes_Å3": {"Sc": 16.5, "Se": 29.5, "S": 24.2}, "electrons_outside_the_atoms_per_formula_unit": null}, "structure": {"cell": {"a": 6.146, "b": 6.764, "c": 10.569, "beta": 121.1}, "sites": [["Sc", "4e", 0.0812, 0.0343, 0.258], ["Sc", "4e", 0.2122, 0.6656, 0.062], ["Sc", "4e", 0.4, 0.1978, 0.0529], ["Se", "4e", 0.3449, 0.1292, 0.7769], ["S", "2a", 0, 0, 0]], "relaxed_in": "r²SCAN", "starting_structure": "a calculated one from the Alexandria database"}, "ground_state": {"method": "r²SCAN", "program": "our DFT code", "energy_above_hull_meV_per_atom": 64, "magnetic_order": "none"}, "notes_on_the_results": {"notes": ["The density has maxima away from the nuclei, whose 0.79 electrons per formula unit belong to no atom.", "Some are so faint that a small change of the density could remove them. Sc has +1.02 e with them and about +0.88 without, so its charge is not settled.", "The basins leave out 3% of the cell, where the density is under 0.001 electrons per bohr³ or belongs to no atom."]}, "run_times": {"this_property": ["Our DFT code, r²SCAN single point with Bader charges (18 atoms, 252 k-points): 29 s on 16 vCPUs (AMD EPYC)."]}}